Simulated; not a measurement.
{"formula": "Na3Hg2F8", "space_group": "C2/m", "property": "Bader charges", "method": {"name": "r²SCAN, with Bader's analysis of the density", "program": "our DFT code", "known_error": "In our tests on over 100 crystals, our DFT code's and VASP's mean charges of an element differed by 0.01 e in the median, and by about 0.3 e at most, in perchlorates, where our DFT code's match a calculation with all the electrons."}, "notes": ["A Bader charge is not an oxidation state: in a salt it's usually smaller, and in an alloy it also counts how the atoms share the space.", "Our own script averages the atoms' charges, and gives any maximum of the density on a bond between two like atoms of a non-metal or metalloid to those atoms.", "Electrons between the atoms, as in an electride, count as an atom's unless the density has a maximum there.", "The values leave out spin–orbit coupling.", "The remaining notes are on the crystal's structure and ground state.", "Without a U, r²SCAN can turn an insulating oxide or halide with moments into a metal.", "r²SCAN can give a metal moments that are too large, or that the real one lacks, and can choose the wrong order."], "caution": "The crystal's structure or ground state is in some doubt; see the notes after the results.", "structure": {"cell": {"a": 9.714, "b": 7.101, "c": 5.413, "beta": 94.02}, "sites": [["Na", "2a", 0, 0, 0], ["Na", "4h", 0, 0.2426, 0.5], ["Hg", "4i", 0.3072, 0, 0.9383], ["F", "4i", 0.1283, 0, 0.6791], ["F", "4i", 0.4525, 0, 0.2542], ["F", "8j", 0.1511, 0.2064, 0.1716]], "relaxed_in": "r²SCAN", "starting_structure": "a calculated one from the Alexandria database"}, "values": {"mean_charges_e": {"Na": 0.9, "Hg": 1.45, "F": -0.7}, "mean_basin_volumes_Å3": {"Na": 8.1, "Hg": 17.0, "F": 15.7}}, "ground_state": {"method": "r²SCAN", "program": "our DFT code", "energy_above_hull_meV_per_atom": 50, "magnetic_order": "ferromagnetic", "kind_of_order_is_decided_in_this_method": false}, "notes_on_the_results": {"notes": ["The remaining notes are on the crystal's structure and ground state.", "The magnetic order is undecided, since the lowest states are too close to rank with confidence."]}, "run_times": {"this_property": ["Our DFT code, r²SCAN single point with Bader charges (13 atoms, 480 k-points, spin-polarised): 50 s on 16 vCPUs (Intel Xeon)."]}}